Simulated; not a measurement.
{"formula": "Nb3Fe5B2", "space_group": "P4/mbm", "property": "relaxed structure and formation energy", "method": {"name": "r²SCAN", "program": "dft", "known_error": "On magnetic metals in our tests, it missed measured formation enthalpies by 0.08 eV per atom and volumes by 2% on average. Its competing phases and elements may have used any of our builds. Put on one zero, their energies agreed within 0.13 meV per atom in nine of ten, but about one magnetic run in fifty ended in another state."}, "notes": ["A learned potential took the relaxation's first steps, and DFT finished it. No distortion of lower symmetry was looked for, except any that an order of spins or orbitals brings, so the crystal may be unstable against one.", "The hull is built from a list of measured and predicted phases of these elements, in the same method. Most of those were relaxed by a learned potential and then loosely by DFT, which in a few left the potential's cell as it was.", "In our tests the cohesive energies of 22 transition metals missed by 0.4 eV per atom on average, and a compound carries its elements' errors in proportion.", "The states at the Fermi level are averaged over about 0.1 eV.", "A label such as Nb1 counts that element's sites, in the structure's order.", "The formation energy is relative to bcc Nb, ferromagnetic bcc Fe and α-rhombohedral B.", "Our list of phases has no other structure of this formula, so none was compared.", "r²SCAN puts the magnetic metals Cr, Fe and Co too low in energy beside many of their compounds, so one that has been made can seem unstable, most of all where that element is among its competing phases. In our tests, the formation energies of CoSb, Co₂P, Zr₂Co, HfCo₂, FeGe, FeSi and Cr₃Si lay about 0.1 to 0.2 eV per atom above measured ones, but those of Pt's alloys with Cr or Fe (CrPt₃, FePt, FePt₃ and Fe₃Pt) lay about as far below.", "r²SCAN can give a metal moments that are too large, or that the real one lacks, and can choose the wrong order."], "caution": "Some of these results are doubtful; see the notes after them.", "values": {"formation_energy_eV_per_atom": -0.184, "energy_above_hull_meV_per_atom": 172, "cohesive_energy_eV_per_atom": 5.68, "band_gap_eV": 0.0, "states_at_fermi_level_per_eV_per_atom": 0.33, "unenhanced_sommerfeld_coefficient_mJ_per_K2_per_mol_of_atoms": 0.77, "density_g_per_cm3": 8.37, "volume_Å3_per_atom": 11.5, "magnetic_order": "ferrimagnetic", "kind_of_order_is_decided_in_this_method": false, "net_moment_μB_per_formula_unit": 0.4, "dimensions_of_bonding": 3, "is_polar": false, "nearest_neighbours_Å": {"Fe–B": 2.1, "Nb–Fe": 2.53, "Nb–B": 2.54}, "neighbours": {"Nb1": "8 Fe at 2.53 Å and 6 Nb (2 at 3.03 and 4 at 3.22 Å)", "Nb2": "3 B (1 at 2.54 and 2 at 2.61 Å), 10 Fe (2 at 2.63, 4 at 2.72 and 4 at 2.76 Å) and 4 Nb (2 at 3.03 and 2 at 3.22 Å)", "Fe1": "4 B at 2.11 Å, 4 Fe at 2.50 Å and 4 Nb at 2.63 Å", "Fe2": "2 B at 2.10 Å (92° apart), 4 Fe (1 at 2.50, 1 at 2.57 and 2 at 2.87 Å) and 6 Nb (2 at 2.53, 2 at 2.72 and 2 at 2.76 Å)", "B": "6 Fe (4 at 2.10 and 2 at 2.11 Å) and 3 Nb (1 at 2.54 and 2 at 2.61 Å)"}, "lowest_mixture_of_other_formulas": [{"formula": "Nb3B2", "space_group": "P4/mbm", "share_of_atoms": 0.5, "formation_energy_eV_per_atom": -0.713, "structure_is_from": "the Materials Project"}, {"formula": "Fe", "share_of_atoms": 0.5}], "energy_above_that_mixture_meV_per_atom": 172}, "structure": {"cell": {"a": 8.717, "c": 3.025}, "sites": [["Nb", "2a", 0, 0, 0], ["Nb", "4g", 0.1749, 0.6749, 0], ["Fe", "2c", 0, 0.5, 0.5], ["Fe", "8j", 0.0696, 0.2222, 0.5], ["B", "4g", 0.3813, 0.8813, 0]], "relaxed_in": "r²SCAN", "before_relaxation": {"source": "a calculated one from the Alexandria database", "space_group": "P4/mbm", "cell": {"a": 8.8, "c": 2.977}, "sites": [["Nb", "2a", 0, 0, 0], ["Nb", "4g", 0.175, 0.675, 0], ["Fe", "2c", 0, 0.5, 0.5], ["Fe", "8j", 0.0704, 0.2226, 0.5], ["B", "4g", 0.3806, 0.8806, 0]]}}, "notes_on_the_results": {"notes": ["The relaxed crystal is itself among the listed phases, one built by analogy with a form of Nb₃Ru₅B₂.", "The magnetic order is undecided, since the lowest states are too close to rank with confidence."]}, "run_times": {"relaxation_and_ground_state": ["The learned potential PET-OMat, first guess at the structure, which DFT may not use (20 atoms): 10 s on 4 vCPUs (AMD EPYC).", "r²SCAN single point, 5 runs (20 atoms): from 16 s (144 k-points, light settings) to 30 s (126 k-points, spin-polarised, light settings) on 4 vCPUs (AMD EPYC), summing to 2.1 min.", "r²SCAN single point, 78 runs (spin-polarised): from 8 s to 1.8 min (both of those: 20 atoms, 144 k-points, light settings) on 16 vCPUs, summing to 42 min.", "r²SCAN relaxation, 5 runs (20 atoms, spin-polarised): from 22 s (144 k-points, 10 steps) to 49 s (144 k-points, 8 steps) on 16 vCPUs, summing to 3.0 min.", "r²SCAN single point, 7 runs (spin-polarised, light settings): from 21 s (20 atoms, 144 k-points) to 15 min (40 atoms, 72 k-points) on 16 vCPUs (AMD EPYC), summing to 44 min.", "r²SCAN single point (20 atoms, 126 k-points, spin-polarised, light settings): 72 s on 4 vCPUs (AMD EPYC).", "r²SCAN relaxation, 2 runs (spin-polarised): 16 min (40 atoms, 90 k-points, 6 steps) and 28 min (20 atoms, 352 k-points, 10 steps) on 16 vCPUs (AMD EPYC).", "r²SCAN relaxation, with its SCF unconverged (20 atoms, 352 k-points, spin-polarised, 2 steps): 6.5 min on 16 vCPUs (AMD EPYC).", "r²SCAN single point with band energies (20 atoms, 352 k-points, bands at 136 k-points, spin-polarised): 42 s on 16 vCPUs (AMD EPYC).", "Together these used 38 vCPU-hours."]}}